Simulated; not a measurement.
{"formula": "KBiTeO6", "space_group": "P312", "property": "orbital make-up of the electronic states", "method": {"name": "r²SCAN, with Löwdin's projections of the states", "program": "our DFT code", "known_error": "In our tests on 61 crystals, our DFT code and VASP agreed within 0.05 eV on a centre and 1 point on a share nine times in ten, but another choice of orbitals often changes a share by 10 to 60% of itself, and typically moves a centre by 0.1 eV, or by 0.3 for an early metal's d and 0.7 for a metal's p."}, "notes": ["Our DFT code projects the states on free atoms' orbitals, made orthogonal by Löwdin's method, and our own script averages over energy, so counts and shares are approximate.", "A shell's centre is the mean energy of the middle 80% of its filled states, over all its element's atoms, and its marks are the means around their 10% and 90% points. Its count includes its share of the bonds, so a formally empty shell has one too.", "What a shell has below the lowest energy that is counted, as in the 2s bands of N, O and F, is left out, so its count can be short.", "Energies are from the valence-band top, and states are counted down to −12 eV, or −17 for K 3p, Bi 6s and Te 5s. A shell may have gaps between its marks, so its centre is a mean and needn't be a level. Weight in a distant band can pull a mark far out, and the centre too.", "The shares of the highest filled and the lowest empty state are means over any states that are degenerate with them. Those within 0.3 eV can differ, since a flatter band nearby can outweigh that state.", "The rest of the states lies in shells that aren't named, such as most elements' outer s, or in no orbital, as between the atoms. Most metals' empty p shells aren't projected on, so their neighbours' counts and shares take in part of that weight.", "These states are calculated without spin–orbit coupling, which would split Bi 6p and Te 5p.", "The remaining notes are on the crystal's structure and ground state.", "The gap in r²SCAN is typically 20 to 30% too narrow, by our tests."], "structure": {"cell": {"a": 5.412, "c": 5.936}, "sites": [["K", "1a", 0, 0, 0], ["Bi", "1d", "1/3", "2/3", 0.5], ["Te", "1f", "2/3", "1/3", 0.5], ["O", "6l", 0.3929, 0.0235, 0.6893]], "relaxed_in": "r²SCAN", "starting_structure": "a calculated one from the Alexandria database"}, "values": {"filled_shells": {"K 3p": {"electrons_per_atom": 6.0, "centre_eV": -10.13, "lower_mark_eV": -10.2, "upper_mark_eV": -10.0}, "Bi 6s": {"electrons_per_atom": 1.0, "centre_eV": -8.56, "lower_mark_eV": -10.2, "upper_mark_eV": -7.0}, "Bi 6p": {"electrons_per_atom": 1.1, "centre_eV": -3.59, "lower_mark_eV": -5.2, "upper_mark_eV": -2.0}, "Te 5s": {"electrons_per_atom": 0.7, "centre_eV": -8.9, "lower_mark_eV": -10.3, "upper_mark_eV": -7.1}, "Te 5p": {"electrons_per_atom": 1.3, "centre_eV": -4.56, "lower_mark_eV": -5.2, "upper_mark_eV": -3.5}, "O 2p": {"electrons_per_atom": 5.0, "centre_eV": -1.71, "lower_mark_eV": -5.2, "upper_mark_eV": -0.2}}, "shares_within_0.3_eV_of_the_valence_band_top_percent": {"O 2p": 98, "the rest": 2}, "shares_within_0.3_eV_of_the_conduction_band_bottom_percent": {"O 2p": 51, "Bi 6s": 23, "Te 5s": 4, "the rest": 21}, "shares_of_the_highest_filled_state_percent": {"O 2p": 98, "the rest": 2}, "shares_of_the_lowest_empty_state_percent": {"O 2p": 48, "Bi 6s": 21, "Te 5s": 4, "the rest": 27}}, "ground_state": {"method": "r²SCAN", "program": "our DFT code", "energy_above_hull_meV_per_atom": 40, "magnetic_order": "none"}, "notes_on_the_results": {"notes": ["The highest energy at which K 3p holds most of the states is −9.98 eV, with no empty range between that and the next filled states."]}, "run_times": {"this_property": ["Our DFT code, r²SCAN single point with density of states (9 atoms, 180 k-points, 1,440-point k-mesh for the density of states): 24 s on 16 vCPUs (Intel Xeon)."]}}